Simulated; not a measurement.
{"formula": "In2Zr3Te6", "space_group": "C2/m", "property": "electric field gradients and quadrupole couplings", "method": {"name": "r²SCAN+rVV10", "program": "dft", "known_error": "In our tests on 74 crystals, 83 quadrupole couplings of various elements lay typically 10% from the measured ones, and within 25% four times in five, though small ones can be far off."}, "notes": ["The gradients are for atoms at rest. Vzz is the tensor's principal value of largest size. A coupling is the size of eQVzz/h, for the isotope's tabulated quadrupole moment Q (Stone, IAEA, INDC(NDS)-0833, 2021). A site's number counts its element's sites in the structure's order.", "Spin–orbit coupling is left out, which can move the gradients at and beside In and Te. In our tests it moved some heavy elements' by next to nothing, and Bi's in Bi₂Se₃ by over half."], "caution": "Some of these results are doubtful; see the notes after them.", "values": {"sites": {"In": {"Vzz_1e21_V_per_m2": -2.38, "asymmetry": 0.08, "Vzz_axis": "at 44° to its shortest bond (to Te)", "isotope": "115In", "quadrupole_coupling_size_MHz": 44.4, "highest_NQR_line_MHz": 7.4}, "Zr1": {"Vzz_1e21_V_per_m2": -4.29, "asymmetry": 0.43, "isotope": "91Zr", "quadrupole_coupling_size_MHz": 18.2, "highest_NQR_line_MHz": 5.29}, "Zr2": {"Vzz_1e21_V_per_m2": -4.21, "asymmetry": 0.21, "isotope": "91Zr", "quadrupole_coupling_size_MHz": 17.9, "highest_NQR_line_MHz": 5.33}, "Te1": {"Vzz_1e21_V_per_m2": -8.39, "asymmetry": 0.96}, "Te2": {"Vzz_1e21_V_per_m2": 7.95, "asymmetry": 0.99}}}, "structure": {"cell": {"a": 6.933, "b": 12.025, "c": 8.436, "beta": 106}, "sites": [["In", "4g", 0, 0.1657, 0], ["Zr", "2c", 0, 0, 0.5], ["Zr", "4h", 0, 0.331, 0.5], ["Te", "4i", 0.2619, 0, 0.2793], ["Te", "8j", 0.2421, 0.1655, 0.7216]], "relaxed_in": "r²SCAN+rVV10", "starting_structure": "a calculated one from the Alexandria database"}, "ground_state": {"method": "r²SCAN+rVV10", "program": "dft", "energy_above_hull_meV_per_atom": 54, "magnetic_order": "none"}, "notes_on_the_results": {"notes": ["By Löwdin's projections, In's p orbital along the axis of Vzz holds 0.43 electrons, and the two across it 0.38 each on average. These counts move charge from anions to cations, so they compare only between sites with like neighbours, and to about 0.03 electron. In our tests an imbalance of under 0.2 electron followed the gradient poorly.", "At Zr1, Zr2, Te1 and Te2, a coarser mesh of k-points may change the gradient by up to a quarter, or by 0.04 × 10²¹ V/m² where it is small.", "Where the asymmetry is near 1, Vzz's sign and axis say little."]}, "run_times": {"this_property": ["r²SCAN+rVV10 single point with electric field gradients, 2 runs (11 atoms): 18 s (240 k-points) and 24 s (567 k-points) on 16 vCPUs (AMD EPYC).", "r²SCAN+rVV10 single point (11 atoms, 240 k-points): 24 s on 16 vCPUs (AMD EPYC).", "Together these used 18 vCPU-minutes."]}}